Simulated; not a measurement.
{"material": "amorphous Sb₃₇Ga₁₇Te₄₀Se₆", "nominal_atomic_percent": {"Ga": 17.0, "Sb": 37.0, "Se": 6.0, "Te": 40.0}, "how_its_cells_were_made": "A learned potential (a NEP) cooled 6 melts of about 100 atoms (starting temperature 1200 K) at 0.7 K/ps, under 0.3 GPa, and another, PET-MAD, annealed them. VASP, in r²SCAN+rVV10 without spin, then relaxed each glass's atoms and volume at 0 K. The melts were cooled under a load, which was chosen to bring six trial glasses near their measured densities. So fast a quench leaves more disorder than a real glass has, and the composition may really crystallise or unmix.", "cell": "Number 1 of 6. One cell's values scatter about the glass's.", "atoms_in_the_cell": {"Ga": 17, "Sb": 37, "Se": 6, "Te": 40}, "structure": {"method": "A learned potential's quench, last relaxed in r²SCAN+rVV10 by our DFT code.", "cubic_cell_side_angstrom": 14.937, "positions_angstrom": {"Ga": [[7.72, 14.56, 14.44], [3.6, 4.0, 2.32], [6.25, 9.74, 9.45], [14.52, 11.2, 11.25], [8.99, 6.85, 14.78], [0.87, 6.05, 1.89], [8.9, 8.27, 7.41], [5.76, 1.19, 5.43], [10.58, 10.35, 10.68], [13.25, 8.2, 3.86], [3.53, 11.28, 11.05], [4.93, 14.46, 2.38], [11.82, 14.02, 9.01], [11.83, 0.34, 5.03], [11.19, 1.64, 14.35], [0.1, 4.31, 13.52], [9.54, 1.43, 7.16]], "Sb": [[3.68, 3.91, 12.45], [11.81, 4.58, 6.66], [13.19, 1.94, 1.22], [2.34, 11.98, 14.82], [5.42, 7.9, 0.75], [12.77, 14.02, 1.08], [8.15, 10.89, 4.12], [7.9, 3.51, 0.07], [14.43, 0.39, 4.61], [4.06, 12.43, 6.41], [2.25, 11.94, 4.22], [6.66, 7.05, 3.24], [0.41, 5.66, 5.52], [2.77, 14.71, 7.62], [1.62, 5.76, 11.84], [5.77, 9.38, 4.77], [2.73, 1.68, 10.87], [11.51, 14.35, 12.8], [0.8, 8.19, 13.96], [7.17, 4.17, 7.11], [2.01, 10.91, 7.94], [9.56, 8.55, 3.15], [13.77, 12.69, 3.4], [0.3, 0.87, 12.28], [8.25, 4.05, 9.84], [14.12, 8.61, 11.65], [0.85, 2.08, 14.87], [4.39, 3.68, 8.29], [0.55, 4.23, 9.58], [9.43, 10.71, 6.67], [4.25, 14.9, 12.73], [14.66, 7.76, 7.6], [6.91, 3.23, 4.17], [0.13, 10.36, 0.91], [8.54, 12.04, 11.15], [8.48, 6.91, 10.77], [0.11, 13.77, 6.92]], "Se": [[10.42, 8.15, 9.41], [6.1, 14.0, 4.41], [6.8, 7.64, 8.45], [3.76, 9.48, 9.41], [1.46, 12.34, 10.14], [10.59, 14.16, 6.88]], "Te": [[3.2, 1.8, 5.74], [4.19, 10.49, 2.72], [11.94, 9.67, 2.14], [13.83, 6.18, 0.15], [10.83, 2.94, 8.9], [12.84, 5.64, 3.84], [7.33, 11.83, 8.22], [9.08, 6.21, 5.88], [14.65, 12.45, 13.66], [1.14, 3.69, 3.0], [9.91, 3.55, 12.88], [6.99, 1.11, 7.81], [10.3, 2.52, 4.86], [6.76, 1.24, 12.55], [13.44, 3.0, 11.75], [8.35, 9.25, 0.67], [3.22, 5.89, 0.52], [9.14, 1.08, 1.19], [4.81, 5.2, 4.42], [3.37, 9.87, 13.2], [14.38, 3.2, 6.6], [5.33, 5.21, 10.53], [11.7, 9.38, 12.93], [0.91, 8.33, 3.27], [5.13, 13.26, 10.64], [9.93, 14.89, 10.56], [2.53, 5.77, 7.87], [10.78, 6.46, 12.82], [9.55, 5.15, 1.73], [9.55, 12.64, 13.93], [7.01, 9.71, 11.96], [13.18, 5.92, 9.21], [10.98, 13.44, 3.25], [12.62, 11.51, 9.36], [12.75, 9.23, 6.2], [5.25, 2.1, 1.61], [6.64, 6.14, 13.78], [13.97, 0.5, 8.89], [2.31, 14.21, 2.59], [5.93, 12.97, 0.49]]}}, "density": {"method": "The volume that VASP's r²SCAN+rVV10 gave after the learned potential's quench.", "known_error": "It was about 4% under the measured density in 32 chalcogenide glasses and films.", "g_per_cm3": 5.61}, "thermal_conductivity": {"method": "Calculated by the harmonic theory of Allen and Feldman, in r²SCAN+rVV10 without spin, by our plane-wave PAW DFT code. That relaxed the cell's atoms again at its volume, to 0.003 eV/Å, and found its force constants by perturbation theory, at 420 eV and Γ. They were interpolated to 4×4×4 wavevectors, with the long-ranged forces of the Born charges. A mode's diffusivity sums its couplings to the others by the heat flux, and we gave that sum's delta function a Gaussian's standard deviation of 0.32 meV, which is four spacings of the lower half of the modes. The modes have Bose–Einstein statistics, and the structure is frozen at every temperature. Anharmonicity, the long free paths of sound waves, any electrons' heat and a film's interfaces are left out.", "known_error": "It usually reads low, and it failed its check on changes. For about 35 chalcogenide glasses and films at room temperature, it gave a median of about 0.75 of the measured value, and 0.6 to 1.15 for eight in ten. Most bulk selenides read about 0.7, as did Ge₂Sb₂Te₅, the best-measured film, while one laboratory's films and two Te-rich glasses mostly read high. It followed the changes among bulk Ge–Ga–Se glasses, but among like tellurides it did worse than assuming none. Other temperatures are unchecked, and many such glasses soften or crystallise below 600 K.", "at_300_k_w_per_m_k": 0.146, "along_x_y_and_z_at_300_k_w_per_m_k": [0.152, 0.133, 0.153], "by_temperature_w_per_m_k": {"100 K": 0.137, "150 K": 0.142, "200 K": 0.144, "250 K": 0.145, "300 K": 0.146, "400 K": 0.147, "500 K": 0.147, "600 K": 0.147}}, "dielectric_response": {"method": "Perturbation theory in r²SCAN+rVV10 by our DFT code, on one shifted k-point, with the ions' part from the harmonic modes at Γ. One soft mode can dominate that part in a cell.", "known_error": "These weren't checked against measurements, and defect levels in a quenched cell's gap can inflate them. In 99 chalcogenide cells the electronic constant was a median 6% above that of a method in VASP, and the static one 9%. In this cell, the program warned that the k-points may be too few for this response.", "electronic_dielectric_constant": 15.6, "static_dielectric_constant": 27.9, "mean_born_charges_e": {"Ga": 2.32, "Sb": 1.48, "Se": -2.36, "Te": -2.0}}, "run_times": ["r²SCAN+rVV10 relaxation, perturbation theory with a field and Allen–Feldman sums in our DFT code (100 atoms): 4,455 s on 16 vCPUs (AMD EPYC)."]}